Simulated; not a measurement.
{"formula": "K3InC12O12F18", "space_group": "P-3", "property": "refractive index and optical absorption", "method": {"name": "r²SCAN by independent particles, moved to HSE06's gap, without excitons, local fields, phonons or spin–orbit coupling", "program": "dft", "known_error": "In our tests on 54 crystals with direct gaps over 1.2 eV, it missed the refractive index measured below the gap by 3% on average, while Abbe numbers were about a quarter too high, and absorption near the edge was often only half the measured."}, "notes": ["The onsets share the error of HSE06's gap. In our tests on 19 crystals other than halides to which it gave over 6 eV, HSE06 missed the measured gap, mostly an edge of absorption, by 0.65 eV on average, and was usually too narrow.", "The remaining notes are on the crystal's structure and ground state.", "The gap in r²SCAN is typically 20 to 30% too narrow, by our tests."], "values": {"refractive_index_at_long_wavelengths": 1.44, "electronic_permittivity": 2.08, "refractive_index_at_589_nm": 1.45, "refractive_index_at_589_nm_by_polarisation": {"across c": 1.44, "along c": 1.47}, "birefringence_at_long_wavelengths": 0.027, "birefringence_at_589_nm": 0.028, "abbe_number": 69, "onset_of_direct_absorption_at_1_per_μm_eV": 6.91, "onset_above_band_gap_eV": 0.04, "onset_of_direct_absorption_at_10_per_μm_eV": 7.52, "direct_absorption_at_589_nm_per_μm": 0, "efficiency_of_an_ideal_solar_cell_0.5_μm_thick_by_direct_absorption_percent": 0.0}, "structure": {"cell": {"a": 10.027, "c": 7.474}, "sites": [["K", "1a", 0, 0, 0], ["K", "2d", "1/3", "2/3", 0.4319], ["In", "1b", 0, 0, 0.5], ["C", "6g", 0.0506, 0.4019, 0.8092], ["C", "6g", 0.0719, 0.3136, 0.6511], ["O", "6g", 0.0357, 0.1768, 0.6925], ["O", "6g", 0.1153, 0.3805, 0.5078], ["F", "6g", 0.0781, 0.3599, 0.9687], ["F", "6g", 0.0964, 0.6268, 0.1887], ["F", "6g", 0.1421, 0.5544, 0.7929]], "relaxed_in": "r²SCAN", "starting_structure": "a calculated one from the Materials Cloud three-dimensional crystals database, as copied in the data set Massive Atomic Diversity"}, "ground_state": {"method": "r²SCAN", "program": "dft", "energy_above_hull_meV_per_atom": 160, "magnetic_order": "none"}, "notes_on_the_results": {"notes": ["Every transition is moved up by 1.39 eV, which makes the least direct gap 6.87 eV, as in HSE06. That is also its band gap.", "The transition across r²SCAN's least direct gap, at M, is forbidden or nearly so: its Kane energy 2|p|²/m is under 0.01 eV. The first transition at that point whose mean Kane energy is 1 eV or more lies 0.69 eV higher.", "Some polarisation reaches 1 per μm at 6.91 eV, and at 7.18 eV all of them do, a spread of 0.27 eV. By axis, it is first reached at 6.91 eV across c and 7.18 eV along c.", "Up to 14 eV, the mean ε₂, smoothed by 0.1 eV, has peaks of 2.8 at 8.0 eV, 0.97 at 8.5 eV, 1.2 at 10.9 eV and 1.2 at 11.7 eV."]}, "run_times": {"this_property": ["HSE06 single point with band energies (46 atoms, 9 k-points, bands at 3 k-points): 32 s on 16 vCPUs (AMD EPYC).", "r²SCAN single point with independent-particle optics (46 atoms, 36 k-points, 281 bands, k·p interpolation between the k-points): 41 s on 16 vCPUs (AMD EPYC).", "r²SCAN single point with independent-particle optics (46 atoms, 36 k-points, 1 k-point for the optics, 87 empty bands): 24 s on 16 vCPUs (AMD EPYC).", "Together these used 26 vCPU-minutes."]}}